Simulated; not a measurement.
{"fragment": "SiBrI", "formula": "SiBrI", "face": "hexagonal MoSi₂(10-11)", "about": "Part of a network of reactions for the thermal atomic layer deposition of MoSi2 on itself. The slab was cut from the crystal at rev-vdW-DF2's lattice (a = 4.612, c = 6.600 Å), and is 6.8 Å thick, with its lowest 45% of atoms held and Si outermost. In rev-vdW-DF2 it had the lowest surface energy, by only 0.7%, of 24 endings of 6 low-index faces that aren't polar, each in its smallest cell, at chemical potentials midway between those of the film's equilibria with its two neighbouring solids. In rev-vdW-DF2's tests of this slab with Cl, CO and an adatom, a finer k-mesh than the energies' moved an energy of adsorption by up to 0.02 eV (1.5%), a wider cell (where the site was the same) by 0.02 eV (1.3%), and more held layers by 0.03 eV (2.0%), where the percentages are of those energies' mean size. The solid MoSi2 of a cycle's reactions is the usual form, against which this one's static energy is +0.028 eV an atom in rev-vdW-DF2. The film is taken to be this form of the crystal, though it may grow in another, or be amorphous.", "method": "Plane-wave PAW DFT. rev-vdW-DF2 made the structures and vibrations, from starts that learned potentials proposed, and r²SCAN+rVV10, optB88-vdW and RPBE are single points on those structures. optB88-vdW is close kin to rev-vdW-DF2, so their agreement shows little, and RPBE has no dispersion, so it binds large fragments too weakly. A star marks what is adsorbed. Each fragment is alone in its cell on a clean face, where a film that grows is crowded and rough. Energies are electronic, with no zero-point energy unless they say so. The slab is Mo18Si42, with its lowest 27 atoms held, in a cell of 1.07 nm² by 22.5 Å, with a dipole correction. Its k-mesh is 2×2 shifted for structures and 3×3 for energies, which are extrapolated from a Gaussian smearing of 0.2 eV. Each energy had a search for lower electronic states. rev-vdW-DF2's also tested for a magnet, and the other methods have spin only where it found one. Free molecules and solids were relaxed in rev-vdW-DF2 too, in cells and meshes of their own, and each method has one cutoff for them and the slab. Atoms count as bonded within 1.22 times the sum of their covalent radii plus 0.1 Å, and hollows of different stacking aren't told apart. Wavenumbers are with the slab held still, so by the reduced mass the stretch of a bond to one of its atoms is too low, by up to about half where that atom is much the lighter.", "search": "The learned potential PET-MAD relaxed 112 starts, which were made by docking it at random sites. It then tried 64 changes to the lowest. Another learned potential relaxed 144 more starts. DFT relaxed 5 of the proposed structures.", "known_errors": ["Against 9 binding energies of H, O and small molecules on Ru, Rh and Ir, derived from measurements, the mean absolute error was 0.33 eV (29% of the mean size) in rev-vdW-DF2, 0.49 (43%) in r²SCAN+rVV10, 0.33 (29%) in optB88-vdW and 0.29 (25%) in RPBE. In rev-vdW-DF2, all of them were too strong. RPBE's error is mostly that of NH₃ and two alkanes, which it binds too weakly or not at all. In rev-vdW-DF2, 7 differences between them of over 0.2 eV (0.61 on average) were 25% off, and 100% had the right sign. So rev-vdW-DF2 missed our pass mark (0.2 eV and 25%, with differences under 50% off and 85% right in sign). Trends between faces are barely tested. No measured case had a halogen, a precursor or a large ligand, or was on Mo or a compound.", "A random 75 early fragments were searched again, about three times as hard and from another seed. In rev-vdW-DF2 that found a state over 0.1 eV lower (3% of a mean formation energy) in 6 of them, by at most 0.8 eV. The larger ones among them had had about 50 to 65 starts on PET-MAD, where later ones have 112."], "first_starts_that_became_something_else_on_PET-MAD": {"SiI* + Br*": 19, "SiBr* + I*": 12}, "formation_energy_eV": {"reaction": "HBr(g) + SiH4(g) + HI(g) → SiBrI* + 3 H2(g)", "rev-vdW-DF2": -2.78, "r²SCAN+rVV10": -2.84, "optB88-vdW": -2.78, "RPBE": -1.7, "range": "1.14 eV, 45% of their mean size (0.06 eV without RPBE)", "signs": "agree"}, "in_rev-vdW-DF2": {"bonded": "Si to 1 Mo and 1 Si; I to 1 Si", "bonds_to_the_slab_Å": {"Si2–Si(s)": [2.38], "Si2–Mo(s)": [2.49], "I3–Si(s)": [2.79]}, "own_bonds_Å": {"Br1–Si2": 2.26, "Si2–I3": 2.7}, "bader_charge_e": -0.2, "bader_charges_e": {"Br1": -0.64, "Si2": 0.77, "I3": -0.33}, "work_function_eV": {"clean": 5.07, "with_it": 5.02}, "d_band_centre_of_the_bonded_atoms_when_clean_eV": -0.1, "largest_move_of_a_slab_atom_Å": 0.87, "wavenumbers_cm-1": "34 46 49 77 83 121 231 287 422", "poses_and_their_eV_above_it_on_the_structures_mesh": [["Si to 1 Mo and 1 Si; I to 1 Si", 0.0], ["Si to 1 Mo and 1 Si", 0.12], ["Si to 1 Mo and 1 Si; I to 1 Si", 0.26]], "structure_Å": "Br1 0.00 0.00 3.00; Si2 0.07 -1.10 1.03; I3 0.77 -3.53 1.98; Mo(s) 0.86 -0.30 -1.19; Si(s) -2.03 -1.90 0.27; Si(s) 0.05 -4.44 -0.56"}, "doubts": ["Some of these results are doubtful; see the notes after them."], "notes_on_the_results": {"doubts": ["It moves an atom of the slab by 0.87 Å, so it doesn't simply lie on the face as that was cut.", "In DFT 1 of its 5 starts didn't stay whole, and the lowest of those became SiI* + Br*, so this minimum may be a high and short-lived one, whose energy is no guide to how strongly the face binds it."]}, "run_times": ["a search for a fragment's poses with the learned potential PET-MAD (63 atoms): 445 s on 16 vCPUs (Intel Xeon).", "relaxations with a learned potential, and not DFT (63 atoms): 19 s on one shared H100.", "rev-vdW-DF2 relaxation of a slab, 6 runs (60 to 63 atoms): 35 to 249 s each on 16 vCPUs (AMD EPYC, Intel Xeon).", "rev-vdW-DF2 single point on a slab, with a search for lower electronic states, 3 runs (60 to 63 atoms): 17 to 240 s each on 16 vCPUs (AMD EPYC, Intel Xeon).", "r²SCAN+rVV10 single point on a slab, with a search for lower electronic states, 2 runs (60 to 63 atoms): 61 to 139 s each on 16 vCPUs (AMD EPYC).", "optB88-vdW single point on a slab, with a search for lower electronic states, 2 runs (60 to 63 atoms): 21 to 101 s each on 16 vCPUs (AMD EPYC, Intel Xeon).", "RPBE single point on a slab, with a search for lower electronic states, 2 runs (60 to 63 atoms): 34 to 48 s each on 16 vCPUs (Intel Xeon).", "rev-vdW-DF2 force constants of an adsorbate by finite differences in the DFT code (63 atoms): 265 s on 16 vCPUs (Intel Xeon)."]}